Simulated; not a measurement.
{"formula": "KB3H8", "space_group": "P2_1/m", "property": "infrared spectrum", "method": {"name": "r²SCAN, from the harmonic vibrations at Γ and the Born charges", "program": "dft", "known_error": "In our tests of r²SCAN on 200 measured infrared and Raman lines of 41 crystals, half of the frequencies were within 1.6% and nine in ten within 7%, soft ones worst, but no intensity was compared with a measurement."}, "notes": ["By symmetry, the optical modes are 20Ag + 16Bg, seen in Raman spectra alone; and 15Au + 18Bu, seen in infrared spectra alone.", "Only a few kinds of bond are examined in naming a mode's motion, so it may also stretch others.", "The lines are at their harmonic, transverse frequencies. Stability away from Γ wasn't calculated. Intensities are areas, averaged over directions and for a mole of the formula as it's written. A relative one has the largest as 100, and is null where symmetry forbids the line. Brackets give the direction of the field that is absorbed. Only the main shares of the kinetic energy are given.", "Harmonic stretches of bonds to H lie several per cent above the real ones.", "The remaining notes are on the crystal's structure and ground state.", "The gap in r²SCAN is typically 20 to 30% too narrow, by our tests."], "caution": "Some of these results are doubtful; see the notes after them.", "values": {"infrared_active_lines": 33, "strongest_line_cm-1": 2524, "its_intensity_km_per_mol": 576, "total_intensity_km_per_mol": 2566, "highest_polar_longitudinal_frequency_cm-1": 2561, "lines": [{"frequency_cm-1": 52, "symmetry": "Ag", "relative_intensity": null, "raman_active": true, "kinetic_energy": "K 82%"}, {"frequency_cm-1": 71, "symmetry": "Ag", "relative_intensity": null, "raman_active": true, "kinetic_energy": "K 71%, B 24%"}, {"frequency_cm-1": 83, "symmetry": "Bu (⊥ b)", "relative_intensity": 11, "raman_active": false, "kinetic_energy": "K 51%, B 40%"}, {"frequency_cm-1": 90, "symmetry": "Ag", "relative_intensity": null, "raman_active": true, "kinetic_energy": "B 60%, H 22%, K 19%"}, {"frequency_cm-1": 100, "symmetry": "Bg", "relative_intensity": null, "raman_active": true, "kinetic_energy": "K 71%, B 22%"}, {"frequency_cm-1": 109, "symmetry": "Au (∥ b)", "relative_intensity": 8, "raman_active": false, "kinetic_energy": "B 43%, K 37%, H 19%"}, {"frequency_cm-1": 124, "symmetry": "Bg", "relative_intensity": null, "raman_active": true, "kinetic_energy": "B 54%, H 24%, K 22%"}, {"frequency_cm-1": 138, "symmetry": "Bu (⊥ b)", "relative_intensity": 12, "raman_active": false, "kinetic_energy": "K 45%, B 40%"}, {"frequency_cm-1": 150, "symmetry": "Ag", "relative_intensity": null, "raman_active": true, "kinetic_energy": "B 57%, K 28%"}, {"frequency_cm-1": 153, "symmetry": "Au (∥ b)", "relative_intensity": 1, "raman_active": false, "kinetic_energy": "B 59%, H 39%"}, {"frequency_cm-1": 159, "symmetry": "Bu (⊥ b)", "relative_intensity": 2, "raman_active": false, "kinetic_energy": "B 52%, H 42%"}, {"frequency_cm-1": 178, "symmetry": "Bg", "relative_intensity": null, "raman_active": true, "kinetic_energy": "B 66%, H 33%"}, {"frequency_cm-1": 187, "symmetry": "Au (∥ b)", "relative_intensity": 3, "raman_active": false, "kinetic_energy": "H 46%, B 44%"}, {"frequency_cm-1": 187, "symmetry": "Bg", "relative_intensity": null, "raman_active": true, "kinetic_energy": "H 52%, B 43%"}, {"frequency_cm-1": 193, "symmetry": "Ag", "relative_intensity": null, "raman_active": true, "kinetic_energy": "B 60%, H 39%"}, {"frequency_cm-1": 247, "symmetry": "Au (∥ b)", "relative_intensity": 1, "raman_active": false, "kinetic_energy": "H 81%, B 17%"}, {"frequency_cm-1": 265, "symmetry": "Bg", "relative_intensity": null, "raman_active": true, "kinetic_energy": "H 77%, B 22%"}, {"frequency_cm-1": 424, "symmetry": "Bu (⊥ b)", "relative_intensity": 7, "raman_active": false, "kinetic_energy": "H 96%"}, {"frequency_cm-1": 427, "symmetry": "Ag", "relative_intensity": null, "raman_active": true, "kinetic_energy": "H 96%"}, {"frequency_cm-1": 588, "symmetry": "Ag", "relative_intensity": null, "raman_active": true, "kinetic_energy": "B 84%, H 16%"}, {"frequency_cm-1": 590, "symmetry": "Bu (⊥ b)", "relative_intensity": 0, "raman_active": false, "kinetic_energy": "B 84%, H 16%"}, {"frequency_cm-1": 617, "symmetry": "Au (∥ b)", "relative_intensity": 32, "raman_active": false, "kinetic_energy": "B 67%, H 33%"}, {"frequency_cm-1": 636, "symmetry": "Bg", "relative_intensity": null, "raman_active": true, "kinetic_energy": "B 66%, H 34%"}, {"frequency_cm-1": 727, "symmetry": "Bu (⊥ b)", "relative_intensity": 1, "raman_active": false, "kinetic_energy": "H 84%, B 16%"}, {"frequency_cm-1": 727, "symmetry": "Ag", "relative_intensity": null, "raman_active": true, "kinetic_energy": "H 85%"}, {"frequency_cm-1": 766, "symmetry": "Bu (⊥ b)", "relative_intensity": 3, "raman_active": false, "kinetic_energy": "H 90%"}, {"frequency_cm-1": 769, "symmetry": "Ag", "relative_intensity": null, "raman_active": true, "kinetic_energy": "H 88%"}, {"frequency_cm-1": 817, "symmetry": "Bg", "relative_intensity": null, "raman_active": true, "kinetic_energy": "H 69%, B 31%"}, {"frequency_cm-1": 820, "symmetry": "Au (∥ b)", "relative_intensity": 0, "raman_active": false, "kinetic_energy": "H 65%, B 35%"}, {"frequency_cm-1": 848, "symmetry": "Au (∥ b)", "relative_intensity": 3, "raman_active": false, "kinetic_energy": "H 63%, B 37%"}, {"frequency_cm-1": 852, "symmetry": "Bu (⊥ b)", "relative_intensity": 3, "raman_active": false, "kinetic_energy": "B 72%, H 28%"}, {"frequency_cm-1": 853, "symmetry": "Ag", "relative_intensity": null, "raman_active": true, "kinetic_energy": "B 72%, H 28%"}, {"frequency_cm-1": 854, "symmetry": "Bg", "relative_intensity": null, "raman_active": true, "kinetic_energy": "H 61%, B 39%"}, {"frequency_cm-1": 913, "symmetry": "Ag", "relative_intensity": null, "raman_active": true, "kinetic_energy": "H 69%, B 31%"}, {"frequency_cm-1": 914, "symmetry": "Bu (⊥ b)", "relative_intensity": 0, "raman_active": false, "kinetic_energy": "H 69%, B 31%"}, {"frequency_cm-1": 982, "symmetry": "Au (∥ b)", "relative_intensity": 2, "raman_active": false, "kinetic_energy": "H 94%"}, {"frequency_cm-1": 984, "symmetry": "Bg", "relative_intensity": null, "raman_active": true, "kinetic_energy": "H 95%"}, {"frequency_cm-1": 1025, "symmetry": "Au (∥ b)", "relative_intensity": 17, "raman_active": false, "kinetic_energy": "H 86%"}, {"frequency_cm-1": 1034, "symmetry": "Bg", "relative_intensity": null, "raman_active": true, "kinetic_energy": "H 85%, B 15%"}, {"frequency_cm-1": 1038, "symmetry": "Ag", "relative_intensity": null, "raman_active": true, "kinetic_energy": "H 95%"}, {"frequency_cm-1": 1039, "symmetry": "Bu (⊥ b)", "relative_intensity": 0, "raman_active": false, "kinetic_energy": "H 94%"}, {"frequency_cm-1": 1124, "symmetry": "Au (∥ b)", "relative_intensity": 0, "raman_active": false, "kinetic_energy": "H 100%"}, {"frequency_cm-1": 1128, "symmetry": "Bg", "relative_intensity": null, "raman_active": true, "kinetic_energy": "H 100%"}, {"frequency_cm-1": 1200, "symmetry": "Bu (⊥ b)", "relative_intensity": 23, "raman_active": false, "kinetic_energy": "H 90%"}, {"frequency_cm-1": 1201, "symmetry": "Ag", "relative_intensity": null, "raman_active": true, "kinetic_energy": "H 90%"}, {"frequency_cm-1": 1202, "symmetry": "Au (∥ b)", "relative_intensity": 15, "raman_active": false, "kinetic_energy": "H 89%"}, {"frequency_cm-1": 1211, "symmetry": "Bg", "relative_intensity": null, "raman_active": true, "kinetic_energy": "H 90%"}, {"frequency_cm-1": 1231, "symmetry": "Bu (⊥ b)", "relative_intensity": 4, "raman_active": false, "kinetic_energy": "H 86%"}, {"frequency_cm-1": 1233, "symmetry": "Ag", "relative_intensity": null, "raman_active": true, "kinetic_energy": "H 87%"}, {"frequency_cm-1": 1275, "symmetry": "Au (∥ b)", "relative_intensity": 12, "raman_active": false, "kinetic_energy": "H 97%"}, {"frequency_cm-1": 1280, "symmetry": "Bg", "relative_intensity": null, "raman_active": true, "kinetic_energy": "H 96%"}, {"frequency_cm-1": 1413, "symmetry": "Ag", "relative_intensity": null, "raman_active": true, "kinetic_energy": "H 98%"}, {"frequency_cm-1": 1414, "symmetry": "Bu (⊥ b)", "relative_intensity": 0, "raman_active": false, "kinetic_energy": "H 98%"}, {"frequency_cm-1": 2223, "symmetry": "Au (∥ b)", "relative_intensity": 2, "raman_active": false, "kinetic_energy": "H 94%", "motion": "stretches B–H"}, {"frequency_cm-1": 2224, "symmetry": "Bg", "relative_intensity": null, "raman_active": true, "kinetic_energy": "H 94%", "motion": "stretches B–H"}, {"frequency_cm-1": 2243, "symmetry": "Bu (⊥ b)", "relative_intensity": 23, "raman_active": false, "kinetic_energy": "H 94%", "motion": "stretches B–H"}, {"frequency_cm-1": 2245, "symmetry": "Ag", "relative_intensity": null, "raman_active": true, "kinetic_energy": "H 94%", "motion": "stretches B–H"}, {"frequency_cm-1": 2464, "symmetry": "Au (∥ b)", "relative_intensity": 34, "raman_active": false, "kinetic_energy": "H 95%", "motion": "stretches B–H"}, {"frequency_cm-1": 2466, "symmetry": "Bu (⊥ b)", "relative_intensity": 86, "raman_active": false, "kinetic_energy": "H 95%", "motion": "stretches B–H"}, {"frequency_cm-1": 2474, "symmetry": "Ag", "relative_intensity": null, "raman_active": true, "kinetic_energy": "H 96%", "motion": "stretches B–H"}, {"frequency_cm-1": 2481, "symmetry": "Bg", "relative_intensity": null, "raman_active": true, "kinetic_energy": "H 95%", "motion": "stretches B–H"}, {"frequency_cm-1": 2501, "symmetry": "Ag", "relative_intensity": null, "raman_active": true, "kinetic_energy": "H 95%", "motion": "stretches B–H"}, {"frequency_cm-1": 2502, "symmetry": "Bu (⊥ b)", "relative_intensity": 6, "raman_active": false, "kinetic_energy": "H 95%", "motion": "stretches B–H"}, {"frequency_cm-1": 2520, "symmetry": "Au (∥ b)", "relative_intensity": 0, "raman_active": false, "kinetic_energy": "H 89%", "motion": "stretches B–H"}, {"frequency_cm-1": 2524, "symmetry": "Bu (⊥ b)", "relative_intensity": 100, "raman_active": false, "kinetic_energy": "H 89%", "motion": "stretches B–H"}, {"frequency_cm-1": 2528, "symmetry": "Bg", "relative_intensity": null, "raman_active": true, "kinetic_energy": "H 89%", "motion": "stretches B–H"}, {"frequency_cm-1": 2532, "symmetry": "Ag", "relative_intensity": null, "raman_active": true, "kinetic_energy": "H 89%", "motion": "stretches B–H"}, {"frequency_cm-1": 2545, "symmetry": "Ag", "relative_intensity": null, "raman_active": true, "kinetic_energy": "H 89%", "motion": "stretches B–H"}, {"frequency_cm-1": 2546, "symmetry": "Bu (⊥ b)", "relative_intensity": 32, "raman_active": false, "kinetic_energy": "H 89%", "motion": "stretches B–H"}]}, "structure": {"cell": {"a": 5.204, "b": 8.036, "c": 5.648, "beta": 93.39}, "sites": [["K", "2e", 0.2301, 0.25, 0.3969], ["B", "2e", 0.6265, 0.25, 0.948], ["B", "4f", 0.2097, 0.6383, 0.2683], ["H", "2e", 0.3948, 0.25, 0.9264], ["H", "2e", 0.7154, 0.25, 0.1496], ["H", "4f", -0.0051, 0.5845, 0.2305], ["H", "4f", 0.329, 0.5741, 0.1034], ["H", "4f", 0.3224, 0.5874, 0.4464]], "relaxed_in": "r²SCAN", "starting_structure": "a measured one from the Crystallography Open Database"}, "ground_state": {"method": "r²SCAN", "program": "dft", "energy_above_hull_meV_per_atom": 55, "magnetic_order": "none"}, "notes_on_the_results": {"notes": ["The second strongest line, at 2466 cm⁻¹, is 86% as strong as the strongest, so a small error could make them change places.", "The Born charges, as means over directions and each element's atoms, are 1.21 for K, 0.25 for B and −0.25 for H. A line's dipole needn't follow from the mean Born charges, since their principal values run from −0.34 to 1.04 for B and from −0.54 to 0.08 for H."]}, "run_times": {"this_property": ["r²SCAN DFPT Γ-point phonons, permittivity and Born charges with their ground state (24 atoms, 36 k-points, further k-points of its own for the field's response): 23 s on 16 vCPUs (AMD EPYC)."]}}